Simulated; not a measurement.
{"formula": "LaPtGa2Ge", "space_group": "I4mm", "property": "surface energy and work function", "of": {"face": "(1 1 2)", "terminations": ["Pt, with LaGa2 at 0.77 Å beneath it as cut", "Ge, with LaGa2 at 0.47 Å beneath it as cut"]}, "method": {"name": "r²SCAN on a slab", "program": "dft", "known_error": "In our r²SCAN tests, work functions were 0.2 eV too low on average and up to 0.7 (37 faces of 16 crystals), and five elements' mean surface energies within 21% of measurement; compounds' are untested."}, "notes": ["The surface stress is rough: in our test on one face of a metal, it went from 0.8 to 1.9 N/m with the mesh and the thickness.", "The cut breaks 10.6 La–Ga (3.33 to 3.52 Å), 5.3 Ga–Ge (2.75 Å), 5.3 La–Ge (3.20 Å), 5.3 La–Pt (3.48 Å) and 5.3 Pt–Ga (2.48 Å) bonds per nm², besides 5.3 Ga–Ga (3.09 Å) contacts, for the two new faces together.", "The slab's two sides differ, so its energy and stress are their means, and any pair of numbers is in the order of the terminations.", "The slab is bare and stoichiometric. A learned potential (PET-OMat) chose its cut and starting positions, from which r²SCAN relaxed it, with its middle held. A reconstruction may have been missed, and no other thickness was tried.", "The values leave out spin–orbit coupling."], "structure": {"cell": {"a": 4.372, "c": 10.539}, "sites": [["La", "2a", 0, 0, 0], ["Pt", "2a", 0, 0, 0.3484], ["Ga", "4b", 0, 0.5, 0.238], ["Ge", "2a", 0, 0, 0.58]], "relaxed_in": "r²SCAN", "starting_structure": "a guess, made by putting other elements into another crystal's structure, and relaxing or resizing it with learned potentials", "slab": {"atoms": 30, "thickness_A": 16.0, "surface_cell": {"a": 6.11, "b": 6.18, "gamma": 90.0}}}, "values": {"mean_surface_energy_J_per_m2": 1.09, "work_function_eV": [3.97, 4.03], "mean_tensile_surface_stress_averaged_over_directions_N_per_m": 1.5, "outer_atoms_move_out_from_slab_middle_A": [{"Pt": -0.52}, {"Ge": -0.08}]}, "ground_state": {"method": "r²SCAN", "program": "dft", "energy_above_hull_meV_per_atom": 0, "magnetic_order": "none"}, "run_times": {"this_property": ["The learned potential PET-OMat, first guess at the structure, which DFT may not use (5 atoms): 7 s on 4 vCPUs (AMD EPYC).", "The learned potential PET-OMat, screening and relaxations of candidate slabs, 3 runs (at most 112 atoms): from 32 s (1 face) to 2.7 min (12 faces) on 16 vCPUs (AMD EPYC), summing to 3.8 min.", "r²SCAN relaxation in a fixed cell, 5 runs (cell with vacuum): from 20 s (15 atoms, 81 k-points, 5 steps) to 2.4 min (40 atoms, 30 k-points, 6 steps) on 16 vCPUs (AMD EPYC), summing to 6.9 min.", "r²SCAN single point, 6 runs: from 30 s (10 atoms, 1,183 k-points) to 2.3 min (40 atoms, 63 k-points, cell with vacuum) on 16 vCPUs, summing to 6.4 min.", "r²SCAN single point, 4 runs: from 18 s (5 atoms, 13×13×13 k-mesh) to 86 s (5 atoms, 2,025 k-points) on 4 vCPUs (AMD EPYC), summing to 3.6 min.", "Together these used 4.8 vCPU-hours.", "These runs were for 5 cuts of its faces together."]}}